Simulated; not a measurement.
{"formula": "LiAl5Se8", "space_group": "P-42m", "property": "orbital make-up of the electronic states", "method": {"name": "r²SCAN+rVV10, with Löwdin's projections of the states", "program": "our DFT code", "known_error": "In our tests on 61 crystals, our DFT code and VASP agreed within 0.05 eV on a centre and 1 point on a share nine times in ten, but another choice of orbitals often changes a share by 10 to 60% of itself, and typically moves a centre by 0.1 eV, or by 0.3 for an early metal's d and 0.7 for a metal's p."}, "notes": ["Our DFT code projects the states on free atoms' orbitals, made orthogonal by Löwdin's method, and our own script averages over energy, so counts and shares are approximate.", "A shell's centre is the mean energy of the middle 80% of its filled states, over all its element's atoms, and its marks are the means around their 10% and 90% points. Its count includes its share of the bonds, so a formally empty shell has one too.", "Energies are from the valence-band top, and states are counted down to −17 eV. A shell may have gaps between its marks, so its centre is a mean and needn't be a level. Weight in a distant band can pull a mark far out, and the centre too.", "The shares of the highest filled and the lowest empty state are means over any states that are degenerate with them. Those within 0.3 eV can differ, since a flatter band nearby can outweigh that state.", "The rest of the states lies in shells that aren't named, such as most elements' outer s, or in no orbital, as between the atoms. Most metals' empty p shells aren't projected on, so their neighbours' counts and shares take in part of that weight.", "These states are calculated without spin–orbit coupling, which would split Se 4p.", "The remaining notes are on the crystal's structure and ground state.", "The gap in r²SCAN+rVV10 is typically 20 to 30% too narrow, by our tests."], "structure": {"cell": {"a": 5.43, "c": 11.436}, "sites": [["Li", "1a", 0, 0, 0], ["Al", "1b", 0.5, 0.5, 0.5], ["Al", "4m", 0, 0.5, 0.2524], ["Se", "4n", 0.237, 0.237, 0.3864], ["Se", "4n", 0.2601, 0.2601, 0.8668]], "relaxed_in": "r²SCAN+rVV10", "starting_structure": "a calculated one, made by putting other elements into a structure from the Materials Project or the Crystallography Open Database and relaxing it with the learned potential PET-OMat"}, "values": {"filled_shells": {"Al 3p": {"electrons_per_atom": 1.6, "centre_eV": null, "lower_mark_eV": null, "upper_mark_eV": -2.1}, "Se 4p": {"electrons_per_atom": 4.7, "centre_eV": -2.75, "lower_mark_eV": -5.5, "upper_mark_eV": -1.0}}, "shares_within_0.3_eV_of_the_valence_band_top_percent": {"Se 4p": 96, "Al 3p": 2, "the rest": 3}, "shares_within_0.3_eV_of_the_conduction_band_bottom_percent": {"Al 3p": 56, "Se 4p": 9, "the rest": 35}, "shares_of_the_highest_filled_state_percent": {"Se 4p": 97, "the rest": 3}, "shares_of_the_lowest_empty_state_percent": {"Al 3p": 66, "Se 4p": 4, "the rest": 30}}, "ground_state": {"method": "r²SCAN+rVV10", "program": "our DFT code", "energy_above_hull_meV_per_atom": 12, "magnetic_order": "none"}, "notes_on_the_results": {"notes": ["Part of Al 3p lies far down, among the s bands, which pull its lower mark down to −13.4 eV, and can pull its centre too, which comes out at −6.02 eV, so neither is given as a value."]}, "run_times": {"this_property": ["Our DFT code, r²SCAN+rVV10 single point with density of states (14 atoms, 75 k-points, 500-point k-mesh for the density of states): 35 s on 16 vCPUs (Intel Xeon)."]}}